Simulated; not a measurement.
{"material": "amorphous Al₂SiO₅", "defect": "P in place of Si", "method": "These results are calculated by density functional theory, in the hybrid HSE06 unless a key names another functional. The film is modelled by 6 periodic cells, with no surface, which were chosen from 8 for a low energy, a wide gap and few dangling bonds. First the learned potential PET-MAD-S 1.6 quenched them from the melt at about 70 K/ps, with springs to keep hot anions from pairing. r²SCAN then aged each by keeping whichever of over 100 local disturbances lowered it, and r²SCAN+rVV10 relaxed it to zero stress. Plain r²SCAN then relaxed its atoms once more. Each site is a random Si atom of a cell. The film only relaxes about the defect, and isn't melted or annealed with it, so an impurity that was there during growth may be bonded otherwise. Our plane-wave PAW DFT code relaxed each charge at fixed volume and spin, first in r²SCAN (500 eV) from distorted starts and from the neighbouring charges' structures, and then in HSE06 (450 eV) from the best of those, at the k-point (¼, ¼, ¼), with Γ too for the band edges. Spin–orbit coupling and zero-point motion are left out. Charged cells have Kumagai and Oba's correction, and vertical levels that of Gake et al., both in our own code, with the film's dielectric constants from perturbation theory in r²SCAN, at Γ in one to three of its cells.", "known_error": "In our tests, mostly on vacancies, H and main-group guests in oxides and nitrides, a site's thermodynamic level in HSE06 moved by 0.05 eV in VASP at the same structures (root mean square), by 0.2 in a cell four times as large, and by 0.2 with 60% more starts, which moved a mean of six sites by 0.1. Most hardly moved, and a few by 1 eV or more. Those starts moved HSE06's vertical levels by 0.4 eV, and formation energies in both HSE06 and r²SCAN by 0.2, apart from two sites in Si₃N₄. Where we compared them, HSE06's gaps of such cells lay from about 1.5 eV under measured ones (SiO₂ and AlN) to about 1 over (Nb₂O₅), so whether a level near an edge is in a real film's gap isn't settled.", "check_against_measurements": "In HSE06, eleven vertical levels in amorphous oxides were 0.9 eV from measured absorption, photoemission and detrapping energies (root mean square), which misses our bar of 0.6, though an absorption also has the attraction that these leave out. The error in a change was 1.2 eV, against 2.1 for predicting none. HSE06's thermodynamic levels in two silicate glasses failed against redox potentials in melts: under 80% of pairs were in order, and changes were worse than predicting none. A melt compensates each charge and these cells don't, and the errors follow the defect's charge, by about 1 eV for each unit.", "warnings": ["Some of these results are doubtful; see the notes after them."], "definitions": "A level is the Fermi level at which two relaxed charges are equal in energy, whatever barrier lies between them. A vertical level keeps the atoms of its first charge, and has no attraction between electron and hole. Each method's edges are its own highest filled and lowest empty levels of the same cell with nothing added. They can be tail states, and they and the film's own traps can lie on the miscoordinated atoms that a fast quench leaves. U is the level at which a charge gains an electron less that at which it loses one. It is given only at sites where every carrier is on or beside the defect, and the spin on the P changes in both steps with no bond between anions made or broken, so its mean needn't be the difference of the mean levels. A carrier counts as spread if under about half of it lies in a sphere of 15 atoms' volume. So small a cell can't hold a shallow, hydrogen-like state. A state with no unpaired electron is spin-restricted. Each method has its own state of each charge, which is the lowest that it found, except that one with a spread carrier has to be 0.7 eV lower to count, and one with a carrier trapped elsewhere 0.5 eV. Charges that weren't tried can be lower, as the film itself can trap further carriers. A bond is any contact within 0.45 Å of the covalent radii's sum that no third atom bridges at over 80°. Formation energies have the Fermi level at the method's own valence edge, and exchange atoms with black P and Si. They leave out what the glass itself gained, where undoing the defect shows a gain. If the P held all the change, its formal valence would be the charge plus 4. An atom's spin or share is that in its Voronoi cell.", "charges_tried": ["+1", "0", "−1"], "site": "5 of 6", "place_angstrom": [8.93, 2.17, 7.82], "bonds_of_the_Si_that_was_there_in_r2scan": "O at 1.58, O at 1.61, O at 1.66, O at 1.69 Å", "the_host_cells_atoms_by_number_of_bonds_in_r2scan": {"Al": {"4": 16, "5": 10, "6": 2}, "O": {"2": 27, "3": 42, "4": 1}, "Si": {"4": 12, "5": 2}}, "structure_before_relaxing_made_from_the_r2scan_host": {"lattice_angstrom": [[11.009, -0.311, -0.228], [-0.307, 11.011, 0.206], [-0.23, 0.211, 10.823]], "positions_angstrom": {"Al1": [6.0, 6.7, 10.81], "Al2": [8.06, 6.81, 1.91], "Al3": [0.37, 4.8, 1.29], "Al4": [4.64, 6.06, 7.25], "Al5": [0.9, 2.07, 6.9], "Al6": [4.63, 9.27, 8.98], "Al7": [7.12, 8.75, 8.77], "Al8": [1.11, 8.43, 4.56], "Al9": [6.62, 0.71, 7.56], "Al10": [6.3, 3.85, 6.67], "Al11": [0.59, 6.85, 8.9], "Al12": [0.05, 7.91, 0.75], "Al13": [3.4, 9.08, 6.55], "Al14": [-0.31, 6.62, 5.74], "Al15": [2.68, 6.53, 0.57], "Al16": [4.84, 7.39, 2.57], "Al17": [1.22, 1.0, 9.64], "Al18": [4.71, 1.25, 10.15], "Al19": [0.21, 3.63, 4.38], "Al20": [6.1, 2.86, 4.04], "Al21": [9.0, 5.83, 9.9], "Al22": [4.12, 9.52, 1.2], "Al23": [1.09, 2.27, 1.63], "Al24": [0.47, 10.27, 6.88], "Al25": [3.29, 3.5, 5.77], "Al26": [4.14, 1.19, 2.29], "Al27": [9.71, 8.65, 3.17], "Al28": [2.98, 5.96, 4.7], "O29": [5.08, 4.39, 8.02], "O30": [6.64, 10.28, 4.28], "O31": [3.37, 5.22, 1.55], "O32": [9.57, 10.31, 3.63], "O33": [1.33, 3.64, 0.29], "O34": [3.64, 7.84, 1.3], "O35": [0.73, 3.86, 2.71], "O36": [11.27, 4.82, 8.83], "O37": [3.42, 10.2, 7.92], "O38": [9.53, 7.81, 12.54], "O39": [-0.74, 7.38, 10.05], "O40": [7.59, 7.9, 7.38], "O41": [7.44, 3.87, 5.0], "O42": [5.1, 1.23, 8.37], "O43": [0.92, 9.38, 3.14], "O44": [0.21, 7.14, 7.27], "O45": [4.15, 7.03, 4.07], "O46": [3.03, 1.08, 9.53], "O47": [4.92, 1.11, 3.83], "O48": [6.05, 10.01, 8.21], "O49": [10.23, 1.93, 3.92], "O50": [1.41, 6.71, 4.77], "O51": [5.23, 3.67, 2.74], "O52": [3.39, 5.31, 6.29], "O53": [10.36, 1.86, 0.96], "O54": [8.44, 0.55, 7.99], "O55": [6.32, 5.76, 6.58], "O56": [4.77, 2.99, 10.34], "O57": [8.71, 6.09, 5.76], "O58": [4.83, 5.66, 10.19], "O59": [2.82, 4.45, 9.2], "O60": [7.4, 10.8, 1.78], "O61": [1.57, 0.4, 7.8], "O62": [1.4, 3.33, 5.67], "O63": [1.69, 9.21, 6.05], "O64": [8.33, 5.56, 3.1], "O65": [8.27, 5.51, 8.35], "O66": [9.5, 4.51, 11.1], "O67": [4.2, 7.79, 7.51], "O68": [3.07, 4.32, 4.02], "O69": [7.25, 2.01, 3.01], "O70": [2.05, 7.24, 9.79], "O71": [1.07, 2.61, 8.75], "O72": [1.05, 0.82, 2.86], "O73": [1.0, 6.44, 1.28], "O74": [7.39, 2.65, 7.45], "O75": [6.27, 0.85, 5.9], "O76": [1.58, 0.84, 0.61], "O77": [9.24, 2.78, 9.27], "O78": [4.27, 9.83, 5.28], "O79": [5.08, 3.29, 5.51], "O80": [5.79, 8.08, 9.75], "O81": [0.28, 11.6, 5.72], "O82": [7.87, 8.38, 2.93], "O83": [10.21, 4.68, 4.69], "O84": [-0.73, 11.54, 9.81], "O85": [3.08, 2.0, 6.83], "O86": [10.14, 2.19, 6.81], "O87": [8.45, 9.37, 9.63], "O88": [7.81, 2.2, 0.4], "O89": [6.2, 6.7, 1.74], "O90": [7.98, 6.28, 0.12], "O91": [10.38, 7.8, 4.56], "O92": [9.98, 9.68, 7.44], "O93": [5.42, 9.14, 2.36], "O94": [0.95, 9.41, 0.73], "O95": [3.01, 2.53, 2.1], "O96": [3.02, 10.62, 2.09], "O97": [5.51, 1.0, 1.14], "O98": [4.38, 10.29, 10.47], "Si99": [3.69, 4.0, 2.53], "Si100": [7.77, 6.37, 7.09], "Si101": [7.14, 1.33, 1.6], "Si102": [6.91, 9.68, 2.84], "Si103": [8.55, 4.94, 4.53], "Si104": [4.4, 4.27, 9.52], "Si105": [9.3, 10.37, 8.72], "Si106": [1.29, 10.52, 1.91], "Si107": [3.41, 0.83, 7.93], "Si108": [1.3, 4.02, 9.49], "Si109": [9.34, 2.64, 0.05], "Si110": [5.34, 10.96, 4.97], "Si111": [10.85, 0.48, 3.82], "P112": [8.93, 2.17, 7.82]}}, "gap_in_hse06_ev": 5.68, "gap_in_r2scan_ev": 4.56, "levels": [{"charges": "+1/0", "above_valence_edge_in_hse06_ev": 5.06, "below_conduction_edge_in_hse06_ev": 0.62, "above_valence_edge_in_r2scan_ev": 4.15}, {"charges": "0/−1", "above_valence_edge_in_hse06_ev": 3.88, "below_conduction_edge_in_hse06_ev": 1.8, "above_valence_edge_in_r2scan_ev": 3.02}, {"charges": "+1/−1", "above_valence_edge_in_hse06_ev": 4.47, "below_conduction_edge_in_hse06_ev": 1.21, "above_valence_edge_in_r2scan_ev": 3.58}], "vertical_levels": [{"from_charge": "0", "to_charge": "+1", "above_valence_edge_in_hse06_ev": 1.62, "below_conduction_edge_in_hse06_ev": 4.06}, {"from_charge": "0", "to_charge": "−1", "above_valence_edge_in_hse06_ev": 6.32, "below_conduction_edge_in_hse06_ev": -0.64, "notes_on_hse06": ["Here it lies within the conduction band."]}, {"from_charge": "−1", "to_charge": "0", "above_valence_edge_in_hse06_ev": 1.45, "below_conduction_edge_in_hse06_ev": 4.23}], "u_by_charge_in_hse06_ev": {"0": -1.18}, "states_in_hse06": [{"charge": "+1", "unpaired_electrons": 0, "lowest_of_the_charges_tried_at_fermi_levels": "below 4.47 eV", "formation_energy_in_r2scan_ev": 0.09, "correction_included_in_hse06_ev": 0.27, "bonds_of_the_added_P": "O at 1.49, O at 1.53, O at 1.54, O at 1.61 Å", "unpaired_electrons_tried_in_either_method": [0], "starts": {"HSE06": 1, "r²SCAN": 7}, "largest_force_ev_per_angstrom": 0.015, "relaxed_positions_of_atoms_that_moved_over_0.15_angstrom": {"Al4": [4.65, 6.06, 7.51], "O29": [4.99, 3.99, 7.84], "O40": [7.64, 7.82, 7.52], "O55": [6.31, 5.7, 6.76], "O58": [5.03, 5.69, 9.54], "O74": [7.52, 2.72, 7.39], "O89": [6.13, 6.62, 1.62], "Si104": [4.46, 4.14, 9.35]}}, {"charge": "0", "unpaired_electrons": 1, "carriers": "on or beside the defect", "formation_energy_in_r2scan_ev": 4.24, "bonds_of_the_added_P": "O at 1.55, O at 1.58, O at 1.69, O at 1.80 Å", "atoms_with_most_spin": [{"atom": "P112", "spin": 0.52}, {"atom": "O74", "spin": 0.19, "from_the_added_atom_angstrom": 1.8, "bonds": "Al at 1.80, P at 1.80, Al at 1.91 Å"}, {"atom": "O86", "spin": 0.14, "from_the_added_atom_angstrom": 1.6, "bonds": "P at 1.55, Al at 1.82 Å"}], "unpaired_electrons_tried_in_either_method": [1], "starts": {"HSE06": 1, "r²SCAN": 13}, "largest_force_ev_per_angstrom": 0.022, "relaxed_positions_of_atoms_that_moved_over_0.15_angstrom": {"Al5": [1.06, 2.02, 6.89], "O54": [8.48, 0.7, 7.9], "O74": [7.2, 2.61, 7.6], "O86": [10.29, 1.92, 6.92], "O87": [8.45, 9.49, 9.53], "P112": [8.98, 2.3, 7.67]}}, {"charge": "−1", "unpaired_electrons": 0, "carriers": "on or beside the defect", "lowest_of_the_charges_tried_at_fermi_levels": "above 4.47 eV", "formation_energy_in_r2scan_ev": 7.26, "correction_included_in_hse06_ev": 0.27, "bonds_of_the_added_P": "O at 1.57, O at 1.63, O at 1.71 Å", "unpaired_electrons_tried_in_either_method": [0, 2], "starts": {"HSE06": 1, "r²SCAN": 17}, "largest_force_ev_per_angstrom": 0.027, "relaxed_positions_of_atoms_that_moved_over_0.15_angstrom": {"Al7": [7.12, 8.85, 8.64], "Al9": [6.78, 0.7, 7.55], "O40": [7.47, 8.0, 7.18], "O48": [5.92, 10.0, 8.13], "O54": [8.4, 0.17, 7.9], "O65": [8.14, 5.77, 8.43], "O84": [-0.69, 11.39, 9.82], "O86": [10.03, 2.06, 6.88], "O87": [8.52, 9.15, 9.57], "O92": [10.12, 9.52, 7.48], "P112": [9.07, 3.08, 7.56]}}], "notes_on_the_results": {"warnings": ["HSE06 often shares a hole between two O in silica, as at five of our six sites of Al there, where spin resonance finds it on one."]}}